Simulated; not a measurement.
{"formula": "Na3PaU2Se6", "space_group": "C2/m", "property": "band gap", "method": {"name": "HSE06, without phonons or spin–orbit coupling", "program": "dft", "known_error": "In our tests HSE06 left no gap in two magnets that are measured to have one of about 1 eV or more."}, "notes": ["The calculation keeps the crystal's symmetry, so it could miss a gap that needs orbitals or charges to order, or atoms to pair.", "The remaining notes are on the crystal's structure and ground state.", "Few compounds of Pa have been made, so a missing competing phase is likelier than usual.", "A partly filled 5f shell has several states in r²SCAN, and a calculation can end in one that is up to 0.1 eV per atom above the lowest, with another gap and another ranking of the magnetic orders.", "The ground state's moments on protactinium and uranium are the spins alone, without the orbital moments that spin–orbit coupling brings. The real moments on protactinium and uranium, and their order, may be quite different, or they may vanish.", "r²SCAN puts the filled 5f levels of protactinium and uranium too high and the empty ones too low, which can close a gap.", "r²SCAN+rVV10 can give a metal moments that are too large, or that the real one lacks, and can choose the wrong order."], "structure": {"cell": {"a": 7.149, "b": 12.376, "c": 7.42, "beta": 108.72}, "sites": [["Na", "2a", 0, 0, 0], ["Na", "4g", 0, 0.3322, 0], ["Pa", "2d", 0, 0.5, 0.5], ["U", "4h", 0, 0.1667, 0.5], ["Se", "4i", 0.252, 0, 0.7424], ["Se", "8j", 0.2454, 0.3355, 0.7428]], "relaxed_in": "r²SCAN+rVV10", "starting_structure": "a calculated one from the Alexandria database"}, "values": {"band_gap_eV": 0.0}, "ground_state": {"method": "r²SCAN+rVV10", "program": "dft", "energy_above_hull_meV_per_atom": 8, "band_gap_eV": 0.0, "band_gap_with_spin_orbit_eV": 0.0, "magnetic_order": "antiferromagnetic"}, "run_times": {"this_property": ["HSE06 single point with band energies, 2 runs (24 atoms, 30 k-points, bands at 10 k-points, spin-polarised): 6.5 to 7.9 h each on 32 vCPUs (Intel Xeon).", "PBEsol+U single point, 3 runs (24 atoms, 4 k-points, spin-polarised): 40 s to 2.1 min each on 4 vCPUs (Intel Xeon), summing to 3.6 min.", "PBEsol+U search for the lowest filling of the orbitals (24 atoms, 4 k-points, spin-polarised, light settings): 2.2 min on 4 vCPUs (Intel Xeon).", "HSE06 single point with band energies, unfinished (24 atoms, 30 k-points, bands at 10 k-points, spin-polarised): 10 h on 32 vCPUs (Intel Xeon).", "HSE06 single point with band energies, with its SCF unconverged, 2 runs (24 atoms, 30 k-points, bands at 10 k-points, spin-polarised): 8.0 to 18 min each on 32 vCPUs (Intel Xeon).", "Together these used 796 vCPU-hours."]}}